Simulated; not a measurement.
{"subject": "Segregation of Cu in place of Sc to the coincidence interface of Al3Sc(111) with Ti-terminated TiN(111)", "series": ["Guests in place of Sc at the coincidence interface of Al3Sc(111) with Ti-terminated TiN(111), in which the guest changes", "Cu in place of Sc at the interfaces of Al3Sc (L12), in which the other material or the faces that meet changes"], "method": "Plane-wave PAW r²SCAN, at a cutoff of 510 eV, with no spin–orbit coupling, zero-point energy or entropy. The periodic cell has 156 sites and one guest for every 0.87 nm² of the interface, 10.0 Å from its images. Its size is fixed, and its second interface, whose atoms are held, is 14.3 Å away across the Al3Sc. The learned potential PET-MAD proposed forms at the interface from 24 starts. r²SCAN relaxed 2 of those forms, mostly the likeliest to be lowest. The perfect crystal, in a cell of 108 sites, was searched likewise. Throughout, the perfect crystal included, the guest replaces one Sc atom. It may prefer another sort of site, which isn't compared here. A guest beside a vacancy wasn't tried, and a large one may lie lower there. Nor was it tried on the sites of the TiN or inside that, where it may lie lower. Relaxations ran to 0.015 eV/Å, looser than the program's default, on 4 k-points with a Gaussian smearing of 0.25 eV. Each energy is a single point on 28 k-points, at a smearing of 0.15 eV, with a search for lower electronic states, extrapolated to no smearing. In those the program solves a few k-points and interpolates to the rest, which isn't its default, and the search's trials take a coarser mesh. The other cells' meshes are about as dense. The other methods are such single points on r²SCAN's lowest structures, scaled to their own volume of Al3Sc: PBEsol (480 eV, lengths × 0.9961) and RPBE (480 eV, lengths × 1.0128). Neighbours are an element's atoms up to 1.25 times as far as its nearest. A Bader charge is left out where the program warned that the basins are ill-defined. A segregation energy is a form's energy less that of the guest's lowest form in the perfect crystal, so a negative one means that the interface binds it. Whether the guest would dissolve or precipitate isn't tested.", "known_errors": "In our tests on 6 cases at interfaces, twice the area moved the lowest segregation energy by 0.04 eV on average (8% of the mean size, and at most 0.11 eV), and the change in the work of separation by 0.07 eV on average (8% of the mean size, and at most 0.18 eV). Harder searches on other potentials found a form over 0.05 eV lower, in the bulk or at the interface, in none of 20 random cases, and on the faces in 4 of 20. None of those tests had a compound wire or SiO2. ", "lab_check": "Too few measurements could be compared to pass or fail our segregation energies at interfaces. Against the only one, a loosely measured enthalpy at Al's interface with Al₂O₃, r²SCAN bound the guest too weakly, by 57% of the measured size.", "clean_interface": {"method": "r²SCAN", "surface_cells_of_wire_and_partner": [1, 4], "angle_between_their_shortest_lattice_vectors_deg": 0.0, "wire_strain_percent": 0, "partner_principal_strains_percent": [-3.4, -3.4], "wire_thickness_A": 14.3, "partner_thickness_A": 9.7, "wire_atoms_in_a_full_layer": 12, "wire_atoms_added_at_the_interface": 0, "wires_outer_layers": [{"atoms": 12, "spacing_from_the_partners_first_layer_A": 2.33}], "pairs_across_the_interface": {"Al-N": {"shortest_A": 3.82}, "Al-Ti": {"shortest_A": 2.82, "within_3.37_A": {"pairs_per_nm2": 31.1, "mean_A": 2.82}}, "Sc-N": {"shortest_A": 4.02}, "Sc-Ti": {"shortest_A": 3.0, "within_3.96_A": {"pairs_per_nm2": 10.4, "mean_A": 3.0}}}, "work_of_separation_J_m2": 3.97, "work_of_parting_one_layer_within_the_wire_J_m2": 2.72, "found_by": "learned potentials' searches over translations and the number of the wire's formula units, with the lowest forms relaxed in r²SCAN. The orientation and termination were chosen, and the interface was kept sharp."}, "in_the_perfect_crystal": [{"form": "in place of Sc", "r²SCAN": {"site_without_the_guest": {"neighbours": "12 Al at a mean 2.89 Å", "Voronoi_volume_A3": 17.1}, "guest_off_that_site_A": 0.47, "guest_to_neighbours_A": {"Al": [2.56, 2.56, 2.56, 2.57, 2.83, 2.83, 2.85, 2.86, 3.15, 3.15, 3.16, 3.18]}, "guest_Voronoi_volume_A3": 15.9, "largest_move_of_the_host_A": 0.09, "guest_Bader_charge_e": -0.91, "guest_Hirshfeld_moment_muB": 0.0}, "PBEsol": {"guest_Hirshfeld_moment_muB": 0.0}, "RPBE": {"guest_Hirshfeld_moment_muB": 0.0}}], "at_the_interface": [{"form": "in place of Sc, 1.3 Å from the plane", "such_places_per_nm2": 3.46, "r²SCAN": {"site_without_the_guest": {"neighbours": "9 Al at a mean 2.88 Å and 3 Ti at a mean 3.00 Å", "Voronoi_volume_A3": 17.4}, "guest_to_neighbours_A": {"Al": [2.78, 2.78, 2.79, 2.82, 2.82, 2.82, 2.82, 2.83, 2.83], "Ti": [2.87, 2.87, 2.87]}, "guest_Voronoi_volume_A3": 16.0, "largest_move_of_the_host_A": 0.16, "guest_Hirshfeld_moment_muB": 0.0, "segregation_energy_eV": -1.23}, "PBEsol": {"guest_Hirshfeld_moment_muB": 0.0}, "RPBE": {"guest_Hirshfeld_moment_muB": 0.0}}, {"form": "in place of Sc, 2.9 Å from the plane", "such_places_per_nm2": 3.46, "r²SCAN": {"site_without_the_guest": {"neighbours": "12 Al at a mean 2.92 Å", "Voronoi_volume_A3": 17.6}, "guest_off_that_site_A": 0.67, "guest_to_neighbours_A": {"Al": [2.52, 2.52, 2.53, 2.87, 2.87, 2.87, 2.88, 2.88, 2.89]}, "guest_Voronoi_volume_A3": 16.6, "largest_move_of_the_host_A": 0.1, "guest_Bader_charge_e": -1.02, "guest_Hirshfeld_moment_muB": 0.0, "segregation_energy_eV": -0.09}}], "lowest_form": {"segregation_energy_eV": {"r²SCAN": -1.23, "PBEsol": -1.18, "RPBE": -1.04}, "agreement": "The methods agree on the sign. In r²SCAN, PBEsol and RPBE the interface binds the guest. They span 0.19 eV, or 15% of the largest."}, "cohesion": {"method": "The cell is parted between its two materials by 13 Å of vacuum, with a dipole correction, and relaxed. The change in the work of separation is the guest's energy on the faces less that in its lowest form at the interface (Rice and Wang's measure), so a positive one strengthens it and a negative one embrittles it. This is ideal brittle parting, with no plasticity, and it matters only as far as the guest gathers there. r²SCAN relaxed 4 of the potential's forms on the faces. The two materials stay joined at the cell's second interface.", "lab_check": "This sort missed its lab check, of the sign of a guest's effect on adhesion. With the guest in the lowest form that counted on either face, r²SCAN (in some cases r²SCAN+rVV10) had the right sign in 12 of 13 cases where it lowers a measured adhesion, and in 6 of 11 where it raises one (3 of 11 before we found values on oxides' faces unsound, and stopped counting them). With the guest kept on the wire's face those were 9 of 13 and 9 of 11. Most of the measurements are loose, and a bare face can be far more reactive than a real one.", "doubts": ["Some of these results are doubtful; see the notes after them."], "with_the_guest_on_the_face_of_the_wire": {"form": "in place of Sc, 0.4 Å beneath the outermost plane of the face of Al3Sc, though open to the vacuum", "r²SCAN": {"site_without_the_guest": {"neighbours": "9 Al at a mean 2.88 Å"}, "guest_off_that_site_A": 0.45, "guest_to_neighbours_A": {"Al": [2.55, 2.55, 2.59, 2.6, 2.81, 2.87, 2.88]}, "largest_move_of_the_host_A": 0.12, "guest_Bader_charge_e": -1.03, "guest_Hirshfeld_moment_muB": 0.0, "change_in_work_function_eV": -0.05, "segregation_energy_eV": -0.56}, "PBEsol": {"guest_Hirshfeld_moment_muB": 0.0}, "RPBE": {"guest_Hirshfeld_moment_muB": 0.0}, "change_in_work_of_separation_eV_per_guest": {"r²SCAN": 0.67, "PBEsol": 0.67, "RPBE": 0.69}, "at_this_coverage": {"r²SCAN": {"J_m2": 0.12, "percent_of_the_clean_work": 3.1}}, "agreement": "The methods agree on the sign. In r²SCAN, PBEsol and RPBE it raises the work of separation of the interface. They span 0.02 eV, or 3% of the largest."}, "with_the_guest_on_the_face_of_the_other_material": {"form": "1.9 Å beyond the outermost plane of the face of TiN, with one Sc site left empty on the other face", "r²SCAN": {"site_without_the_guest": {"neighbours": "9 Al at a mean 2.88 Å"}, "guest_to_neighbours_A": {"Ti": [2.55, 2.55, 2.55], "N": [3.49, 3.5, 3.5]}, "largest_move_of_the_host_A": 0.14, "guest_Bader_charge_e": -0.73, "guest_Hirshfeld_moment_muB": 0.09, "change_in_work_function_eV": -0.27, "segregation_energy_eV": 0.25}, "PBEsol": {"guest_Hirshfeld_moment_muB": 0.1}, "RPBE": {"guest_Hirshfeld_moment_muB": 0.11}, "change_in_work_of_separation_eV_per_guest": {"r²SCAN": 1.47, "PBEsol": 1.47, "RPBE": 1.21}, "at_this_coverage": {"r²SCAN": {"J_m2": 0.27, "percent_of_the_clean_work": 6.8}}, "agreement": "The methods agree on the sign. In r²SCAN, PBEsol and RPBE it raises the work of this parting, which isn't the easiest. They span 0.26 eV, or 18% of the largest."}, "notes_on_the_results": {"doubts": ["In r²SCAN, PBEsol and RPBE, on the faces, the cell without the guest is magnetic, and the guest can change its moments.", "The clean Al3Sc parts more easily within itself, so this isn't where the joint would break, and its own atoms may also gain by staying on the other face."]}}, "structure": {"about": "The lowest form at the interface, relaxed in r²SCAN, in Å, from the guest outwards. The interface is normal to z.", "cell": [[8.669, 5.005, 0.0], [-8.669, 5.005, 0.0], [0.0, 0.0, 23.978]], "atoms": "Cu 0.00 0.00 0.00; Al -1.41 -0.81 -2.25; Al 1.41 -0.81 -2.26; Al 0.00 1.64 -2.25; Al -1.42 -2.43 0.07; Al 1.42 -2.43 0.07; Al -2.82 -0.01 0.07; Al 2.82 -0.01 0.07; Al -1.40 2.46 0.07; Al 1.40 2.46 0.07; Ti -1.43 -0.82 2.35; Ti 1.43 -0.82 2.35; Ti 0.00 1.65 2.35; N 0.00 -1.68 3.51; N -1.46 0.84 3.51; N 1.46 0.85 3.51; Ti 0.00 -3.36 2.31; Ti -2.91 1.69 2.31; Ti 2.92 1.69 2.31; Sc 0.00 -3.38 -2.40; Sc -2.94 1.70 -2.40; Sc 2.94 1.70 -2.40; Ti 0.00 0.00 4.75; N -2.88 -1.66 3.51; N 2.88 -1.66 3.51; N 0.00 3.33 3.51; Al -4.26 -2.45 0.06; Al 4.26 -2.45 0.06; Al 0.00 4.92 0.06; Al -2.86 -3.29 -2.37; Al 2.87 -3.29 -2.37; Al -4.29 -0.83 -2.37; Al 4.29 -0.83 -2.37; Al 1.43 4.14 -2.37; Al -1.42 4.14 -2.37; Ti -2.87 -3.32 2.35; Ti -4.32 -0.82 2.35; Ti 2.88 -3.32 2.35; Ti -1.44 4.16 2.35; Ti 4.32 -0.82 2.35; Ti 1.45 4.16 2.35; Al 0.00 -1.66 -4.73; Al -1.44 0.84 -4.73; Al 1.45 0.84 -4.73; Ti -2.88 0.00 4.75; Ti -1.44 -2.50 4.75; Ti -1.44 2.50 4.75; Ti 1.44 -2.50 4.75; Ti 1.45 2.50 4.75; Ti 2.89 0.00 4.75; N -1.44 -4.17 3.52; N 1.44 -4.17 3.52; N -4.33 0.84 3.52; N 4.34 0.84 3.52; Sc -2.88 -1.66 -4.73; Sc -5.78 0.00 -0.12; Sc 2.88 -1.66 -4.73; Sc 5.78 0.01 -0.12; Sc 0.00 3.33 -4.73; N -1.44 -0.83 6.03; N 1.45 -0.83 6.03; N 0.00 1.67 6.03; Al -1.44 -4.16 -4.76; Al 1.44 -4.16 -4.76; Al -4.33 0.84 -4.76; Al -2.89 3.34 -4.76; Al 4.33 0.84 -4.76; Ti -4.32 -2.50 4.75; N 0.00 -3.34 6.03; N -2.89 1.67 6.03; N 2.90 1.67 6.03; Ti 4.33 -2.50 4.75; Ti 0.00 5.00 4.75; N -5.77 -1.67 3.52; N 5.78 -1.67 3.52; Sc 0.00 0.00 -7.11; N -2.89 -3.33 6.03; N -4.33 -0.83 6.03; N 2.89 -3.33 6.03; N -1.44 4.17 6.03; N 4.34 -0.83 6.03; Ti -5.78 0.00 4.74; Ti 5.78 0.00 4.74; Ti -1.44 0.84 7.31; Ti 0.00 -1.66 7.31; Ti 1.45 0.84 7.31; Al -5.78 -1.67 -4.76; Al 1.44 -2.50 -7.12; Al -1.44 -2.50 -7.12; Al -2.89 0.01 -7.12; Al -1.45 2.50 -7.12; Al 2.89 0.01 -7.12; Al 1.45 2.50 -7.12; Ti -2.89 -1.67 7.31; Ti 2.89 -1.67 7.31; Ti 0.00 3.34 7.31; N 0.00 0.00 8.53; Ti -1.44 -4.17 7.31; Ti -4.33 0.84 7.31; Ti 4.34 0.84 7.31; Al 0.00 -5.00 -7.13; Al -4.33 2.50 -7.13; Al -4.33 -2.50 -7.13; N -1.43 -2.50 8.54; N -2.89 0.01 8.54; N -1.45 2.50 8.54; N 1.44 -2.50 8.54; N 1.46 2.50 8.54; N 2.89 0.01 8.54; Sc -5.78 0.00 -7.14; Sc 5.78 0.00 -7.14; N -7.22 -0.83 6.03; Ti -5.78 -1.66 7.31; Ti 5.78 -1.66 7.31; Al -1.42 -0.82 -9.50; Al 1.43 -0.82 -9.50; Al 0.00 1.65 -9.50; Ti -1.43 -0.83 9.70; Ti 0.00 1.66 9.70; Ti 1.44 -0.83 9.70; N -4.32 2.50 8.54; N 0.00 -4.99 8.54; N 4.33 2.50 8.54; Sc -2.89 1.67 -9.52; Sc 0.00 -3.34 -9.52; Sc 2.89 1.67 -9.52; Ti -7.22 0.84 7.31; N -5.78 0.00 8.53; N 5.78 0.00 8.53; Ti 0.00 -3.33 9.77; Ti -2.89 1.67 9.77; Ti 2.89 1.67 9.77; Al -4.35 -0.82 -9.50; Al 4.35 -0.82 -9.50; Ti -4.34 -0.83 9.70; Ti 4.34 -0.83 9.70; Al -5.78 1.65 -9.50; Al 5.78 1.65 -9.50; Ti -5.78 1.66 9.70; Ti 5.78 1.66 9.70; Al -7.20 -0.82 -9.50; Al 7.21 -0.82 -9.50; Al -1.40 0.81 -11.98; Al 0.00 -1.61 -11.98; Al 1.40 0.81 -11.98; Ti -7.21 -0.83 9.70; Ti 7.22 -0.83 9.70; Sc -2.89 -1.67 -11.79; Sc 0.00 3.34 -11.79; Sc 2.89 -1.67 -11.79; Al -4.38 0.81 -11.98; Al 4.38 0.81 -11.98; Al -5.78 -1.61 -11.98; Al 5.78 -1.61 -11.98; Al -7.17 0.81 -11.98; Al 7.18 0.81 -11.98"}, "run_times": ["relaxations with the learned potential PET-MAD, which propose the guest's sites, 3 runs (108 to 156 atoms): 104 to 173 s each on 16 vCPUs (AMD EPYC).", "r²SCAN relaxation, 6 runs (108 to 156 atoms): 79 to 500 s each on 8 vCPUs (AMD EPYC, Intel Xeon).", "r²SCAN single point, with a search for lower electronic states, in the DFT code, 2 runs (108 atoms): 353 to 355 s each on 8 vCPUs (AMD EPYC, Intel Xeon).", "PBEsol stresses of the perfect crystal, for its lattice, in the DFT code (4 atoms): 5 s on 16 vCPUs (AMD EPYC).", "PBEsol single point, with a search for lower electronic states, in the DFT code, 2 runs (108 atoms): 137 to 424 s each on 8 vCPUs (AMD EPYC, Intel Xeon).", "RPBE stresses of the perfect crystal, for its lattice, in the DFT code (4 atoms): 5 s on 16 vCPUs (AMD EPYC).", "RPBE single point, with a search for lower electronic states, in the DFT code, 2 runs (108 atoms): 140 to 166 s each on 8 vCPUs (AMD EPYC, Intel Xeon).", "r²SCAN single point, with a search for lower electronic states, in the DFT code, 2 runs (156 atoms): 36 to 145 s each on one H200.", "r²SCAN single point, with a search for lower electronic states, in the DFT code, 2 runs (156 atoms): 548 to 564 s each on 16 vCPUs (AMD EPYC, Intel Xeon).", "PBEsol single point, with a search for lower electronic states, in the DFT code (156 atoms): 649 s on 16 vCPUs (Intel Xeon).", "PBEsol single point, with a search for lower electronic states, in the DFT code, 2 runs (156 atoms): 19 to 53 s each on one H200.", "RPBE single point, with a search for lower electronic states, in the DFT code (156 atoms): 661 s on 16 vCPUs (Intel Xeon).", "RPBE single point, with a search for lower electronic states, in the DFT code, 2 runs (156 atoms): 28 to 59 s each on one H200.", "r²SCAN relaxation (156 atoms): 30 s on one H200.", "r²SCAN relaxation, 5 runs (156 atoms): 350 to 1,466 s each on 16 vCPUs (AMD EPYC, Intel Xeon).", "r²SCAN single point, with a search for lower electronic states, in the DFT code, 2 runs (156 atoms): 136 to 144 s each on one H100.", "PBEsol single point, with a search for lower electronic states, in the DFT code, 2 runs (156 atoms): 56 to 66 s each on one H100.", "RPBE single point, with a search for lower electronic states, in the DFT code, 2 runs (156 atoms): 52 to 68 s each on one H100."]}